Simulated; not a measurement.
{"formula": "Ti8AlGe2", "space_group": "C2/m", "property": "altermagnetism and spin splitting", "method": {"name": "r²SCAN", "program": "dft", "known_error": "Its classing of a given order agreed with a second analysis for all 137 antiferromagnets in our tests, so it is as sure as the calculated order and structure."}, "notes": ["The remaining notes are on the crystal's structure and ground state.", "r²SCAN can give a metal moments that are too large, or that the real one lacks, and can choose the wrong order."], "values": {"is_altermagnet": false, "largest_spin_moment_within_a_sphere_μB": 0.8}, "structure": {"cell": {"a": 13.914, "b": 4.307, "c": 6.918, "beta": 118.34}, "sites": [["Ti", "4i", 0.093, 0, 0.4472], ["Ti", "4i", 0.1797, 0, 0.9055], ["Ti", "4i", 0.3398, 0, 0.7712], ["Ti", "4i", 0.4681, 0, 0.2511], ["Al", "2a", 0, 0, 0], ["Ge", "4i", 0.299, 0, 0.3432]], "relaxed_in": "r²SCAN", "starting_structure": "a calculated one from the Alexandria database"}, "ground_state": {"method": "r²SCAN", "program": "dft", "energy_above_hull_meV_per_atom": 77, "magnetic_order": "antiferromagnetic"}, "notes_on_the_results": {"notes": ["In the calculated order, spins are parallel out to 2.69 Å, and opposed in all of the Ti3–Ti4 pairs at 2.75 Å and in none of the Ti2–Ti2 pairs at 2.78 Å. An element's sites are numbered as they come in the structure. The real crystal's pattern can be another.", "It isn't an altermagnet, since a translation takes one spin's atoms to the other's, which makes the two spins' bands the same at every k-point. None of the orders that were searched is one."]}}